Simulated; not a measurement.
{"formula": "RbMgGaF6", "space_group": "Imma", "property": "spin–orbit splittings at the band edges", "method": {"name": "r²SCAN with spin–orbit coupling", "program": "dft", "known_error": "In our tests on 11 semiconductors with no atom heavier than tellurium, r²SCAN's split-off energies were typically 5% under the measured ones (in Carrier and Wei, arXiv:cond-mat/0403409), while its gaps are usually too narrow, and its spin splittings have had only one test against measurement (Sakano et al., arXiv:1205.3005)."}, "notes": ["The bands, and so the gap, were made self-consistent with spin–orbit coupling, with no atom moved.", "The crystal has an inversion, which with time reversal keeps every level twofold, so no band's spins are split.", "Coordinates of k are in the reciprocal axes of the conventional cell.", "The remaining notes are on the crystal's structure and ground state.", "The gap of a halide in r²SCAN is typically 25 to 35% too narrow, by our tests."], "values": {"r²SCAN_gap_without_the_coupling_eV": 6.58, "r²SCAN_gap_with_the_coupling_eV": 6.58, "valence_top_at": "near k = (0.58, 0, 0)", "conduction_bottom_at": "Γ", "valence_spin_splitting_meV": 0, "valence_spin_splitting_coefficient_α_eV_Å": 0, "conduction_spin_splitting_meV": 0, "conduction_spin_splitting_coefficient_α_eV_Å": 0}, "structure": {"cell": {"a": 7.149, "b": 7.233, "c": 10.163}, "sites": [["Rb", "4e", 0, 0.25, 0.6093], ["Mg", "4c", 0.25, 0.25, 0.25], ["Ga", "4a", 0, 0, 0], ["F", "4e", 0, 0.25, 0.3236], ["F", "4e", 0, 0.25, 0.9352], ["F", "16j", 0.1882, 0.0508, 0.1222]], "relaxed_in": "r²SCAN", "starting_structure": "a calculated one from the Alexandria database"}, "ground_state": {"method": "r²SCAN", "program": "dft", "energy_above_hull_meV_per_atom": 0, "magnetic_order": "none"}, "notes_on_the_results": {"notes": ["Without the coupling, neither edge is a threefold level that lies clear of the other bands, so no split-off energy is given."]}, "run_times": {"this_property": ["r²SCAN+SOC single point with band energies (18 atoms, 48 k-points, with a search for the band edges over many further k-points): 15 s on 16 vCPUs (Intel Xeon)."]}}